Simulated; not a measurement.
{"formula": "RuPt2Sn4", "space_group": "R-3m", "property": "optical response and colour of a metal", "method": {"name": "r²SCAN", "program": "dft", "known_error": "In our tests on 21 metals, its reflectance near 633 nm missed the measured one by 4 percentage points in the median, but by 19 to 28 in copper, TiN and AuAl₂, and in an earlier test by 38 in VN."}, "notes": ["The spectrum is that of independent particles, without local fields or spin–orbit coupling. The free electrons' damping isn't calculated, but taken as 0.1 eV. The transitions between bands are smeared by 0.1 eV, and their lifetimes, which would smooth peaks and dips, are left out.", "A reflectance is a flat surface's at normal incidence, and the colour is that of its mirror reflection in daylight. They and ε are means over polarisations. The film is free-standing and has that mean ε, and the sunlight is AM1.5G. The sphere is far smaller than the wavelength, and a value for a range is a mean over photon energy. The dip is the lowest clear local minimum from 390 to 750 nm, and its place is only rough.", "The lowest plasmon is taken as the first energy at which ε₁ rises through zero with an ε₂ under 2, or under 5 if that zero is sharp. The strongest peak of energy loss can lie far higher. Over 8 eV ε₁ often grazes zero, so the plasmon can be many eV wide, and another zero could have counted. Its energy hasn't been tested against measurement."], "structure": {"cell": {"a": 4.217, "c": 28.521}, "sites": [["Ru", "3a", 0, 0, 0], ["Pt", "6c", 0, 0, 0.0965], ["Sn", "6c", 0, 0, 0.1996], ["Sn", "6c", 0, 0, 0.3763]], "relaxed_in": "r²SCAN", "starting_structure": "a calculated one from the Alexandria database"}, "values": {"unscreened_plasma_energy_of_free_electrons_eV": 5.2, "least_unscreened_plasma_energy_over_polarisations_eV": 3.73, "polarisation_of_plasmon_and_onset": "across c", "lowest_plasmon_eV": 15.05, "interband_onset_eV": null, "reflectance_percent": {"450 nm": 54, "550 nm": 50, "633 nm": 50, "650 nm": 50}, "permittivity_at_633_nm": {"ε1": 1.6, "ε2": 16}, "dip_in_reflectance": {"wavelength_nm": 620, "reflectance_percent": 49}, "interband_ε2": {"0.5 eV": 38, "0.75 eV": 30, "1 eV": 34, "1.25 eV": 25, "1.5 eV": 21, "2 eV": 16, "3 eV": 16, "5 eV": 8.0}, "colour_CIELAB": {"L*": 76, "a*": 0, "b*": -4, "C*": 4}, "sunlight_absorbed_by_an_opaque_piece_percent": 42, "daylight_through_a_10_nm_film_percent": 25, "width_of_hyperbolic_range_eV": 0.0, "absorption_of_a_small_sphere_in_water_um2_per_um3": {"400 to 700 nm": 13, "700 to 1350 nm": 5.9}, "mean_interband_ε2_from_800_to_2500_nm": 29}, "ground_state": {"method": "r²SCAN", "program": "dft", "energy_above_hull_meV_per_atom": 86, "magnetic_order": "none"}, "notes_on_the_results": {"notes": ["The free electrons' plasma energy is 5.20 eV (5.8 across c and 3.7 along c). The plasmon is given for light polarised across c, where the crystal conducts best. That polarisation's ε₁ first rises through zero at 2.23 eV, but with an ε₂ of 19 that is too damped to count as a plasmon. The lowest zero that is sharp, or has little loss, is the plasmon at 15.05 eV.", "For light polarised across c, the ε₂ of the transitions between bands is already over 1 at 0.3 eV, the lowest energy that is looked at, so no onset is given. A clear window, in which it stays under 1 just above the plasmon, is looked for only where the plasmon lies under 5 eV.", "At 633 nm, by axis, ε is −2.3 + 18i across c and 9.3 + 12i along c. Depending on the polarisation, it reflects 55% across c and 39% along c, a contrast of 16 points.", "The absorption of a small sphere of it in water has no strong, clear peak between 0.5 and 5 eV, but rises to 65 μm² per μm³ by 5 eV. The sphere's plasmon needs ε₁ near −3.5 and a small ε₂.", "From 2.33 eV to 3.75 eV, ε₁ is negative for one polarisation and positive for another, and that is the widest of several such stretches. But to count as hyperbolic it has to be larger in size than ε₂ in both, and no such range is 0.05 eV wide. Within that stretch it comes nearest at 3.20 eV, where ε is −4.7 + 13i across c and 6.2 + 17i along c."]}, "run_times": {"this_property": ["r²SCAN single point with independent-particle optics (7 atoms, 400 k-points, 114 bands, k·p interpolation between the k-points): 60 s on 4 vCPUs (AMD EPYC)."]}}